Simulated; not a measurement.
{"formula": "La3CoGa5", "space_group": "P-62m", "property": "plasma frequency and Fermi velocity", "method": {"name": "r²SCAN", "program": "The DFT code and BoltzTraP2 26.3.1", "known_error": "In our tests on 28 metals, its plasma frequencies missed the measured ones by 13% in the median and were mostly too high, most of all in the magnets Fe and FeSn, at 1.7 and 2.6 times the measured."}, "notes": ["BoltzTraP2 interpolated the bands from 126 irreducible k-points. The sums over the Fermi surface are at 300 K, without spin–orbit coupling. The plasma frequency is Drude's, unscreened. All electrons are taken to have one mean free path λ, which isn't calculated. Correlations that make electrons heavier are left out.", "These are the figures of the magnetic order that is given, and can change much with that order.", "The remaining notes are on the crystal's structure and ground state.", "r²SCAN puts the magnetic metals Cr, Fe and Co too low in energy beside many of their compounds, so one that has been made can seem unstable, most of all where that element is among its competing phases."], "caution": "The crystal's structure or ground state is in some doubt; see the notes after the results.", "structure": {"cell": {"a": 7.154, "c": 4.468}, "sites": [["La", "3f", 0.3918, 0, 0], ["Co", "1a", 0, 0, 0], ["Ga", "2d", "1/3", "2/3", 0.5], ["Ga", "3g", 0.7751, 0, 0.5]], "relaxed_in": "r²SCAN", "starting_structure": "a guess, made by putting other elements into another crystal's structure, and relaxing or resizing it with learned potentials"}, "values": {"plasma_frequency_eV": 2.2, "rms_fermi_velocity_1e5_m_per_s": 2.46, "resistivity_times_mean_free_path_1e-16_ohm_m2": 27.7, "lowest_plasma_frequency_eV": 1.78, "highest_plasma_frequency_eV": 2.38, "resistivity_times_mean_free_path_along_best_axis_1e-16_ohm_m2": 23.2, "resistivity_times_mean_free_path_along_worst_axis_1e-16_ohm_m2": 44.7}, "ground_state": {"method": "r²SCAN", "program": "dft", "energy_above_hull_meV_per_atom": 144, "magnetic_order": "antiferromagnetic", "kind_of_order_is_decided_in_this_method": false}, "notes_on_the_results": {"notes": ["The plasma frequency is 2.38 eV in the ab plane and 1.78 along c, with a root mean square of 2.20. On their own k-mesh, these sums have 0.68 states per eV and atom at the Fermi level.", "The resistivity times λ is 23.2 × 10⁻¹⁶ Ω m² in the ab plane and 44.7 along c, with a harmonic mean of 27.7.", "The remaining notes are on the crystal's structure and ground state.", "The magnetic order is undecided, since the lowest states are too close to rank with confidence. Only some starts reach its moments, and DFT often gives such a metal moments that the real one lacks, so this one's may not be real."]}, "run_times": {"this_property": ["r²SCAN single point with band energies, 5 runs (18 atoms, 294 k-points, spin-polarised): from 33 s (bands at 32 k-points) to 3.6 min (bands at 320 k-points) on 16 vCPUs (AMD EPYC), summing to 10 min.", "BoltzTraP2, band interpolation and Boltzmann transport, 3 runs (18 atoms, 18 bands): from 3 s (32 irreducible k-points) to 5 s (126 irreducible k-points) on 4 vCPUs (Intel Xeon), summing to 12 s.", "Together these used 2.8 vCPU-hours."]}}